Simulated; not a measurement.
{"formula": "HgCrPuO6", "space_group": "P2_1/c", "property": "refractive index and optical absorption", "method": {"name": "r²SCAN by independent particles, moved to HSE06's gap, without excitons, local fields, phonons or spin–orbit coupling", "program": "dft", "known_error": "We have no test on magnets, and in our tests on 54 other crystals with direct gaps over 1.2 eV, it missed the refractive index measured below the gap by 3% on average."}, "notes": ["Spin–orbit coupling, which is left out, splits a partly filled f shell, and may change the gap and this spectrum markedly.", "The onsets share the error of HSE06's gap. We have no test on such magnets, and in our tests on four magnetic dioxides of actinides HSE06 missed the measured gap by 0.3 eV on average.", "The remaining notes are on the crystal's structure and ground state.", "A partly filled 5f shell has several states in r²SCAN, and a calculation can end in one that is up to 0.1 eV per atom above the lowest, with another gap and another ranking of the magnetic orders. An order of the 5f electrons can distort a crystal far more here than it really does: in our tests it strained a cubic one by 3.5%.", "r²SCAN puts the filled 5f levels of plutonium too high and the empty ones too low, so the real gap may be much wider than r²SCAN's, as it was by 1.5 to 2 eV in our tests of three dioxides.", "r²SCAN can choose the wrong magnetic order, or give one to a crystal that really has none."], "caution": "Some of these results are doubtful; see the notes after them.", "values": {"refractive_index_at_long_wavelengths": 2.22, "electronic_permittivity": 4.93, "refractive_index_at_589_nm": 2.35, "refractive_index_at_589_nm_by_polarisation": {"at 30° from c": 2.16, "along b": 2.36, "at 43° from a": 2.5}, "birefringence_at_long_wavelengths": 0.314, "birefringence_at_589_nm": 0.341, "abbe_number": null, "onset_of_direct_absorption_at_1_per_μm_eV": 2.59, "onset_above_band_gap_eV": 0.0, "onset_of_direct_absorption_at_10_per_μm_eV": 2.78, "direct_absorption_at_589_nm_per_μm": 0, "efficiency_of_an_ideal_solar_cell_0.5_μm_thick_by_direct_absorption_percent": 10.1}, "structure": {"cell": {"a": 5.202, "b": 10.056, "c": 9.983, "beta": 103.13}, "sites": [["Hg", "4e", 0.2175, 0.1837, 0.0129], ["Cr", "4e", 0.3157, 0.6744, 0.7158], ["Pu", "4e", 0.1858, 0.5212, 0.1892], ["O", "4e", 0.0059, 0.079, 0.852], ["O", "4e", 0.1546, 0.0236, 0.4162], ["O", "4e", 0.1567, 0.7154, 0.3023], ["O", "4e", 0.359, 0.7297, 0.0943], ["O", "4e", 0.3754, 0.1814, 0.6565], ["O", "4e", 0.467, 0.0031, 0.19]], "relaxed_in": "r²SCAN", "starting_structure": "a calculated one from the Alexandria database"}, "ground_state": {"method": "r²SCAN", "program": "dft", "energy_above_hull_meV_per_atom": 149, "magnetic_order": "antiferromagnetic", "kind_of_order_is_decided_in_this_method": false}, "notes_on_the_results": {"notes": ["Every transition is moved up by 1.85 eV, which makes the least direct gap 2.59 eV, as in HSE06. That is also its band gap.", "The transition across r²SCAN's least direct gap is weak: its Kane energy 2|p|²/m is 0.01 eV, as a mean over polarisations. Several states lie at each end, and the Kane energy is summed over those at one end. The first transition at that point whose mean Kane energy is 1 eV or more lies 2.76 eV higher.", "Some polarisation reaches 1 per μm at 2.59 eV, and at 2.74 eV all of them do, a spread of 0.15 eV. The first polarisation lies at 36° from c and the last at 26° from a, 67° apart.", "Up to 10 eV, the mean ε₂, smoothed by 0.1 eV, has peaks of 1.8 at 2.8 eV, 2.4 at 3.5 eV, 4.8 at 5.8 eV and 5.6 at 8.5 eV.", "The mean index rises by 0.2351 from 656 to 486 nm, for an Abbe number of 5.7, which doesn't count, since the crystal absorbs at or near those wavelengths.", "Sunlight (AM1.5G) offers 5.2 mA/cm² above the band gap of 2.59 eV, of which a film 500 nm thick on a mirror, with no reflection at its front, absorbs 4.8. With only the radiative loss of a perfect absorber with that gap, a film's efficiency would be 10.1%. That is as uncertain as the absorption near the edge.", "The shift exceeds the gap that it corrects, so the strength of the absorption near the edge is uncertain. Where that absorption is strong, the index is uncertain too, even at long wavelengths. In a magnet one shift for all transitions is crude, and those within an ion's own shell, which colour many such crystals, are missing. With Pu, spin–orbit coupling could lower the edge by anything from almost nothing to about 1.2 eV, and no value from this spectrum is corrected for that. If p, d or f levels of Hg and Pu form a band edge, spin–orbit coupling mixes them, which can brighten a weak or forbidden transition, though not one that parity forbids, and can shrink the spread between polarisations. r²SCAN misplaces the f levels of Pu, so the transitions from or to them are unreliable.", "The remaining notes are on the crystal's structure and ground state.", "The crystal's relaxation began in space group P-31c with 18 atoms in the primitive cell, and didn't keep that symmetry.", "The ground state's moments on plutonium are the spins alone, without the orbital moments that spin–orbit coupling brings. The real moments on plutonium, and their order, may be quite different, or they may vanish.", "The magnetic order is undecided, since a start with parallel spins from this structure ends lower.", "Against the structure on which the magnetic orders were first compared, the lowest one's relaxation strains the crystal by up to 17.2% and shifts atoms by up to 1.11 Å.", "Relaxed from the crystal's structure, a start with parallel spins ends as low or lower, so the magnetic order is in doubt.", "The magnetic order is in doubt, since the runs that ranked the orders may have filled the orbitals differently.", "The ground state's band edges weren't searched for again with spin–orbit coupling, so its gap with that may be too wide."]}, "run_times": {"this_property": ["HSE06 single point with band energies, 2 runs (72 atoms, 4 k-points, bands at 1 k-point, spin-polarised): 37 to 50 min each on 32 vCPUs (Intel Xeon).", "PBEsol+U single point, 2 runs (72 atoms, 4 k-points, spin-polarised): 3.9 to 5.8 min each on 4 vCPUs (Intel Xeon).", "PBEsol+U search for the lowest filling of the orbitals (72 atoms, 4 k-points, spin-polarised, light settings): 7.8 min on 16 vCPUs (Intel Xeon).", "r²SCAN single point with independent-particle optics (72 atoms, 36 k-points, 352 empty bands, k·p interpolation between the k-points, spin-polarised): 2.0 h on 32 vCPUs (Intel Xeon).", "r²SCAN single point with independent-particle optics (72 atoms, 36 k-points, 1 k-point for the optics, 227 empty bands, spin-polarised): 3.2 min on 16 vCPUs (AMD EPYC).", "Together these used 114 vCPU-hours."]}}